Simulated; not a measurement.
{"formula": "TiSn2O4", "space_group": "P4_2/mbc", "property": "point defect", "of": {"defect": "interstitial H"}, "method": {"name": "r²SCAN supercell at one k-point, searched from several starting structures in PBEsol, relaxed in VASP, given its energies by single points in our DFT code, corrected for its size, and set against HSE06's band edges", "program": "VASP 6.6.1 for the supercells' structures, with our DFT code for their energies, our DFT code for the band edges and the permittivity, and pydefect 0.10.1 for the correction", "known_error": "This sort of defect wasn't checked systematically, but donors' levels deeper than 0.1 eV were 0.4 eV from measured ones on average, and anion vacancies' 0.6 eV; formation energies were 0.5 eV off for Schottky and Frenkel pairs, nearly all in halides, and a like calculation of neutral oxygen vacancies was 0.8 eV off. All those tests but the oxygen vacancies' had VASP's energies for the supercells, and not our DFT code's. The cells weren't relaxed again in our DFT code, which would usually change the energies only slightly."}, "notes": ["Charges from +1 to −1 were calculated, in a supercell of 56 atoms whose images lie 10.4 Å apart. There, at one mean-value k-point, away from Γ, VASP relaxed 13 defect structures with PBEsol, and then, with r²SCAN, the best at each charge that the defect held. A relaxation stops, often at its first step in the second functional, once it is predicted to gain under 4 meV more in the first or 8 meV in the second, and that gain is counted. One that runs out of steps may have up to 50 meV left. The size correction (after Kumagai and Oba) uses a static permittivity of 22 to over 200 by axis.", "Only its likeliest places were calculated, so a lower one may have been missed. Only the nearest neighbours are listed, so longer bonds may be left out.", "The remaining notes are on the crystal's structure and ground state.", "The gap in r²SCAN is typically 20 to 30% too narrow, by our tests."], "caution": "Some of these results are doubtful; see the notes after them.", "values": {"host_band_gap_eV": 1.96, "stable_charges": [1, 0, -1], "transition_levels": [{"charges": "+1/0", "above_valence_band_eV": null, "below_conduction_band_eV": null}, {"charges": "0/-1", "above_valence_band_eV": null, "below_conduction_band_eV": null}], "formation_energy_with_fermi_level_at_valence_band_top_eV": {"+1": -0.02, "0": null, "-1": 3.41}, "formation_energy_with_fermi_level_in_mid_gap_eV": 0.96, "growth_for_these_energies": {"favours_the_defect": "most", "chemical_potentials_from_elements_at_0_K_eV": {"H": -0.71}, "in_equilibrium_with": ["H₂ gas at 1000 K and 1 bar"]}, "unpaired_electrons": {"+1": 0, "0": 1, "-1": 0}}, "structure": {"cell": {"a": 8.535, "c": 5.922}, "sites": [["Ti", "4d", 0, 0.5, 0.25], ["Sn", "8h", 0.148, 0.1633, 0], ["O", "8g", 0.3366, 0.8366, 0.25], ["O", "8h", 0.0979, 0.6191, 0]], "relaxed_in": "r²SCAN", "starting_structure": "a calculated one from the Materials Project"}, "ground_state": {"method": "r²SCAN", "program": "our DFT code", "energy_above_hull_meV_per_atom": 23, "magnetic_order": "none"}, "notes_on_the_results": {"notes": ["Aligned by the mean electrostatic potential, HSE06's valence-band top lies 0.26 eV below r²SCAN's, and its conduction-band bottom 0.51 eV above r²SCAN's, whose gap is 1.19 eV with the supercell's settings. These values leave out spin–orbit coupling, which hardly changes the ground state's gap. Unless it is said below, a deep level stays put while those edges move, so its depth changes by that edge's shift.", "The formation energies and levels are from single points in our DFT code with r²SCAN, at the same k-point, on the structures that VASP relaxed: the perfect cell's and the defect's at charges of +1, 0 and −1, and also as the trapped electron distorts it. The elements' energies are our DFT code's too, as the chemical potentials are. The structures, the spins, the orbitals that decide which states count and the relaxation that follows a capture are VASP's. So are r²SCAN's own gap and band edges above, and the energy by which the perfect crystal traps a carrier, which therefore compares only roughly with the energies here.", "The charges' crossing (+1/−1) lies 1.71 eV above the valence-band top.", "At a charge of +1, it has 1 O at 0.98 Å. At a charge of −1, it has 2 Sn at 1.90 to 2.07 Å. At a charge of 0 the defect has the localised electron. It is shared by two Ti, which close from 2.94 to 2.81 Å and hold 52% and 31% of its orbital.", "The following capture's numbers are only for information, and aren't settled, since the energy of one of its two charges isn't. At a charge of 0 the defect can capture a hole from the valence-band top, which frees 1.60 eV. The atoms then move, by 1.6 amu^½ Å in mass-weighted distance, and give 0.68 eV to phonons, so the emission peaks at 0.93 eV. Of that relaxation, 0.26 eV is the correction for the cell's size, mostly for the ions' polarisation beyond it. The motion and its forces are only those within the cell. By the forces that set off that motion, the phonons' mean energy is 65 meV, and so the Huang–Rhys factor is 10. That makes the band 0.49 eV wide at half its height in the cold, and 0.54 eV at 300 K. The two states' parabolas cross 0.32 eV up, which is the classical barrier to capture without light. Any error in HSE06's gap passes into these energies.", "An electron traps itself beside it by 0.35 eV, and in the perfect crystal by 0.31 eV, both by VASP, so the defect hardly binds it, and the energy and levels at a charge of 0 aren't counted.", "These numbers aren't settled, and are only for information. With the Fermi level at the valence-band top, the formation energy came out at 1.59 eV at a charge of 0. A localised carrier's energy is from an orbital of the distorted cell without it, and moves with its band edge from r²SCAN to HSE06. Counted from the valence-band top, the runs put the level (+1/0) at 1.60 eV and the level (0/−1) at 1.82 eV.", "H₂ is taken as no richer than at 1000 K and 1 bar, and all else is at 0 K. Steam and hydrogen's other gaseous compounds are counted only as solids at 0 K, so in a crystal that hydrogen reduces easily the true formation energy is higher. With the Fermi level less than 0.02 eV above the valence-band top its energy is below zero, so it would form until it had pushed the Fermi level back."]}, "run_times": {"this_property": ["Our DFT code, r²SCAN single point, 6 runs: from 16 s (28 atoms, 24 k-points) to 2.4 min (57 atoms, 1 k-point, spin-polarised) on 4 vCPUs (Intel Xeon), summing to 6.1 min.", "Our DFT code, HSE06 single point with band energies (28 atoms, 54 k-points, bands at 1 k-point): 4.2 min on 16 vCPUs (AMD EPYC).", "Our DFT code, r²SCAN single point with band energies, 2 runs (28 atoms, 54 k-points): 20 s (bands at 4 k-points) and 40 s (bands at 12 k-points) on 4 vCPUs.", "Our DFT code, r²SCAN DFPT Γ-point phonons, permittivity and Born charges with their ground state (28 atoms, 54 k-points, further k-points of its own for the field's response): 3.7 min on 16 vCPUs (AMD EPYC).", "Our DFT code, r²SCAN DFPT Γ-point phonons with their ground state (28 atoms, 192 k-points): 12 min on 16 vCPUs (Intel Xeon).", "pydefect, finite-size charge corrections, 20 runs: 2 to 4 s each on 4 vCPUs, summing to 51 s.", "Its runs, timed or not, include those on the perfect crystal, and any on an element, but not those behind its hull of competing phases."]}}